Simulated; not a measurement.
{"formula": "RbNa2ScI6", "space_group": "R3", "property": "Bader charges", "method": {"name": "r²SCAN+rVV10, with Bader's analysis of the density", "program": "our DFT code", "known_error": "In our tests on over 100 crystals, our DFT code's and VASP's mean charges of an element differed by 0.01 e in the median, and by about 0.3 e at most, in perchlorates, where our DFT code's match a calculation with all the electrons."}, "notes": ["A Bader charge is not an oxidation state: in a salt it's usually smaller, and in an alloy it also counts how the atoms share the space.", "Our own script averages the atoms' charges, and gives any maximum of the density on a bond between two like atoms of a non-metal or metalloid to those atoms.", "The values leave out spin–orbit coupling.", "The remaining notes are on the crystal's structure and ground state.", "The gap of a halide in r²SCAN+rVV10 is typically 25 to 35% too narrow, by our tests.", "With spin–orbit coupling a gap in r²SCAN+rVV10 is usually too narrow, so it needn't be nearer the real one than the gap without."], "structure": {"cell": {"a": 7.933, "c": 21.913}, "sites": [["Rb", "3a", 0, 0, 0], ["Na", "3a", 0, 0, 0.1848], ["Na", "3a", 0, 0, 0.7031], ["Sc", "3a", 0, 0, 0.5173], ["I", "9b", 0.0043, 0.3073, 0.4434], ["I", "9b", 0.0736, 0.7194, 0.2648]], "relaxed_in": "r²SCAN+rVV10", "starting_structure": "a calculated one from the Alexandria database"}, "values": {"mean_charges_e": {"Rb": 0.83, "Na": 0.87, "Sc": 1.83, "I": -0.73}, "mean_basin_volumes_Å3": {"Rb": 29.7, "Na": 10.3, "Sc": 11.6, "I": 54.8}}, "ground_state": {"method": "r²SCAN+rVV10", "program": "our DFT code", "energy_above_hull_meV_per_atom": 51, "magnetic_order": "none"}, "run_times": {"this_property": ["Our DFT code, r²SCAN+rVV10 single point with Bader charges (10 atoms, 100 k-points): 75 s on 4 vCPUs (Intel Xeon)."]}}